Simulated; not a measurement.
{"formula": "ZrNb2Si2", "space_group": "P4/mbm", "property": "electric field gradients and quadrupole couplings", "method": {"name": "r²SCAN", "program": "dft", "known_error": "In our tests on 74 crystals, 83 quadrupole couplings of various elements lay typically 10% from the measured ones, and within 25% four times in five, though small ones can be far off."}, "notes": ["The gradients are for atoms at rest. Vzz is the tensor's principal value of largest size. A coupling is the size of eQVzz/h, for the isotope's tabulated quadrupole moment Q (Stone, IAEA, INDC(NDS)-0833, 2021)."], "caution": "Some of these results are doubtful; see the notes after them.", "values": {"sites": {"Zr": {"Vzz_1e21_V_per_m2": -4.17, "asymmetry": 0.0, "isotope": "91Zr", "quadrupole_coupling_size_MHz": 17.8, "highest_NQR_line_MHz": 5.33}, "Nb": {"Vzz_1e21_V_per_m2": 1.82, "asymmetry": 0.59, "Vzz_axis": "at right angles to c", "isotope": "93Nb", "quadrupole_coupling_size_MHz": 14.1, "highest_NQR_line_MHz": 2.27}, "Si": {"Vzz_1e21_V_per_m2": -1.62, "asymmetry": 0.64}}}, "structure": {"cell": {"a": 6.904, "c": 3.498}, "sites": [["Zr", "2a", 0, 0, 0], ["Nb", "4h", 0.1708, 0.6708, 0.5], ["Si", "4g", 0.376, 0.876, 0]], "relaxed_in": "r²SCAN", "starting_structure": "a calculated one from the Open Quantum Materials Database"}, "ground_state": {"method": "r²SCAN", "program": "dft", "energy_above_hull_meV_per_atom": 65, "magnetic_order": "none"}, "notes_on_the_results": {"notes": ["By Löwdin's projections, Nb's d orbitals hold 4.51 electrons, and dxy + dx²−y² − (dxz + dyz)/2 − dz² is +0.09, with z along the axis of Vzz. These counts move charge from anions to cations, so they compare only between sites with like neighbours, and to about 0.03 electron. A positive imbalance makes Vzz more positive, but uneven p orbitals, which aren't counted, often outweigh it.", "At Zr and Si, a coarser mesh of k-points may change the gradient by up to a quarter, or by 0.04 × 10²¹ V/m² where it is small."]}, "run_times": {"this_property": ["r²SCAN single point with electric field gradients (10 atoms, 2,352 k-points): 11 s on 16 vCPUs (AMD EPYC).", "r²SCAN single point with electric field gradients (10 atoms, 1,152 k-points): 23 s on 4 vCPUs (AMD EPYC).", "r²SCAN single point (10 atoms, 504 k-points): 19 s on 4 vCPUs (AMD EPYC).", "Together these used 5.7 vCPU-minutes."]}}